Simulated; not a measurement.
{"formula": "BaGa2As2O7", "space_group": "R32", "property": "Seebeck coefficient against doping and temperature", "of": {"carriers": "holes"}, "method": {"name": "Boltzmann equation at a constant relaxation time, on HSE06's bands with spin–orbit coupling, as our own script fitted them to its levels and r²SCAN's", "program": "The DFT code and BoltzTraP2 26.3.1", "known_error": "In our only tests with gaps over 1 eV in r²SCAN, on three oxides and TiCoSb, whose gaps reach 2.2 eV, it fell short of all 14 measured coefficients, typically by a third. Our checks add no k-points between the lines that a note describes, so a value can occasionally be off by several times what they show, above all where many bands cross near an edge, as in a supercell."}, "notes": ["Each mass is that of one parabolic band with as many holes and the same conductivity or Seebeck coefficient.", "The values without an axis are for grains of all orientations side by side.", "While one sign of carrier conducts, the coefficient depends on how the relaxation time changes with energy, and not on its length. The second set of values has scattering in proportion to the density of states, which in doped crystals missed measurements by more, nearly always falling short, and sometimes had the wrong sign.", "Doping only moves the Fermi level in the static crystal's bands, which is crude at 10²¹ per cm³. Phonon drag and polarons are left out, and whether the crystal can be so doped or so heated isn't calculated.", "The remaining notes are on the crystal's structure and ground state.", "The gap in r²SCAN is typically 20 to 30% too narrow, by our tests."], "caution": "Some of these results are doubtful; see the notes after them.", "structure": {"cell": {"a": 5.357, "c": 25.048}, "sites": [["Ba", "3a", 0, 0, 0], ["Ga", "6c", 0, 0, 0.4296], ["As", "6c", 0, 0, 0.2302], ["O", "3b", 0, 0, 0.5], ["O", "18f", 0.019, 0.5953, 0.9336]], "relaxed_in": "r²SCAN", "starting_structure": "a calculated one, made by putting other elements into a structure from the Materials Project or the Crystallography Open Database and relaxing it with the learned potential PET-OMat"}, "values": {"net_doping_per_cm3": [1e+18, 1e+19, 1e+20, 1e+21], "seebeck_coefficient_microvolt_per_K": {"300 K": [681, 484, 294, 145], "600 K": [801, 603, 406, 218], "900 K": [841, 643, 445, 248]}, "seebeck_coefficient_with_scattering_by_density_of_states_microvolt_per_K": {"300 K": [584, 386, 194, 41], "600 K": [722, 524, 328, 156], "900 K": [814, 615, 419, 238]}, "seebeck_coefficient_by_axis_microvolt_per_K": {"a": {"300 K": [685, 488, 301, 180], "600 K": [856, 658, 462, 276], "900 K": [894, 696, 498, 300]}, "c": {"300 K": [680, 483, 292, 136], "600 K": [782, 584, 386, 194], "900 K": [814, 616, 417, 219]}}, "conductivity_over_relaxation_time_1e18_per_ohm_m_s": {"300 K": [0.009, 0.09, 0.86, 6.4], "600 K": [0.0053, 0.053, 0.52, 4.7], "900 K": [0.0042, 0.042, 0.41, 3.9]}, "conductivity_over_relaxation_time_by_axis_1e18_per_ohm_m_s": {"a": {"300 K": [0.0027, 0.027, 0.25, 1.9], "600 K": [0.0021, 0.021, 0.21, 2.0], "900 K": [0.0021, 0.021, 0.21, 2.1]}, "c": {"300 K": [0.022, 0.22, 2.1, 15], "600 K": [0.012, 0.12, 1.2, 10], "900 K": [0.0083, 0.083, 0.82, 7.5]}}, "fermi_level_below_the_valence_band_top_eV": {"300 K": [-0.14, -0.08, -0.02, 0.06], "600 K": [-0.36, -0.24, -0.12, 0.01], "900 K": [-0.59, -0.41, -0.24, -0.05]}, "conductivity_mass_in_electron_masses": {"300 K": [3.1, 3.1, 3.3, 4.4], "600 K": [5.3, 5.3, 5.4, 6.0], "900 K": [6.7, 6.8, 6.8, 7.2]}, "seebeck_mass_in_electron_masses": {"300 K": [4.3, 4.3, 4.5, 5.8], "600 K": [5.4, 5.4, 5.5, 5.6], "900 K": [4.9, 4.9, 4.9, 4.8]}, "highest_power_factor_over_relaxation_time_1e10_W_per_m_K2_s": {"300 K": 13, "600 K": 22, "900 K": 24}, "doping_at_that_power_factor_per_cm3": {"300 K": 1e+21, "600 K": 1e+21, "900 K": 1e+21}, "seebeck_coefficient_at_that_power_factor_microvolt_per_K": {"300 K": 145, "600 K": 218, "900 K": 248}, "gap_of_these_bands_eV": 5.4}, "ground_state": {"method": "r²SCAN", "program": "dft", "energy_above_hull_meV_per_atom": 0, "magnetic_order": "none"}, "notes_on_the_results": {"notes": ["The bands are r²SCAN's, corrected by a fit to HSE06's own levels at 35 k-points. Near the edges the fit misses a point that is left out of it by about 3 meV, on average.", "The bands have a gap of 5.40 eV, against a gap of 4.53 eV in r²SCAN with spin–orbit coupling.", "Within 0.3 eV of their top, the valence bands have maxima at Γ (one valley) and at a point near k = (0.29, 0.36, 1) (2 valleys, 0.15 eV lower). Here k is in the reciprocal axes of the conventional cell. Valleys with a barrier of under 15 meV between them count as one. Where two bands cross, the interpolation can make the crossing look like a valley.", "The sums count the calculated bands' states within 1.2 eV of the band edges, with BoltzTraP2's limit on the Fermi function's argument (fd._FD_XMAX) set to 60. For the second set, our script finds the mean squared velocity at each energy in bins of 0.005 meV, on up to eight randomly shifted k-meshes.", "BoltzTraP2 interpolated the bands from 319 k-points that symmetry leaves distinct, and misses further points near the edges by about 1 meV. The crystal's lattice planes lie up to 8.3 Å apart, so each k-point near a band edge was put on a line of 16 across the zone, at right angles to those planes. As a check, the sums were repeated with lines of half as many, and with a Fourier series that is smoother from one line to the next, each time with other random shifts. That changes the given tables of Seebeck coefficients and conductivities by 1% or less, with a coefficient's size taken as at least 86 μV/K and at most 500.", "The highest power factor is sought among the dopings of 10¹⁷ to 10²¹ per cm³ that give the coefficient the carriers' own sign, and leave the Fermi level within 0.5 eV of the gap. At 300, 600 and 900 K it is still rising at one of those limits."]}, "run_times": {"this_property": ["r²SCAN+SOC single point with band energies, 3 runs (12 atoms, 49 k-points): from 8 s (bands at 15 k-points) to 36 s (bands at 120 k-points) on 16 vCPUs (AMD EPYC), summing to 56 s.", "r²SCAN+SOC single point with band energies (12 atoms, 49 k-points, bands at 5 k-points): 15 s on 4 vCPUs (AMD EPYC).", "Gaussian-process model of a hybrid's correction to the bands, 3 runs: 1 to 2 s each on 4 vCPUs (AMD EPYC), summing to 4 s.", "HSE06+SOC single point with band energies, 2 runs (12 atoms, 25 k-points, light settings): 2.2 min (bands at 12 k-points) and 6.8 min (bands at 18 k-points) on 16 vCPUs.", "r²SCAN+SOC single point with band energies, 2 runs (12 atoms, 49 k-points, bands at 109 k-points): 3.4 to 3.8 min each on 16 vCPUs (Intel Xeon).", "BoltzTraP2, band interpolation and Boltzmann transport, 3 runs (12 atoms, 16 bands): from 20 s (163 irreducible k-points) to 28 s (319 irreducible k-points) on 4 vCPUs (AMD EPYC), summing to 71 s.", "BoltzTraP2, band interpolation and search for valleys (12 atoms, 16 bands, 107 irreducible k-points): 2 s on 4 vCPUs (AMD EPYC).", "Together these used 4.7 vCPU-hours."]}}